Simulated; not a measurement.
{"formula": "CrRh6Pt", "space_group": "P4/mmm", "property": "relaxed structure and formation energy", "method": {"name": "r²SCAN", "program": "dft", "known_error": "On magnetic metals in our tests, it missed measured formation enthalpies by 0.08 eV per atom and volumes by 2% on average. Its competing phases and elements may have used any of our builds. Put on one zero, their energies agreed within 0.13 meV per atom in nine of ten, but about one magnetic run in fifty ended in another state."}, "notes": ["A learned potential took the relaxation's first steps, and DFT finished it. No distortion of lower symmetry was looked for, except any that an order of spins or orbitals brings, so the crystal may be unstable against one.", "The values with spin–orbit coupling rest on a further run, with no atom moved and the spins started along c. All the others leave it out.", "The hull is built from a list of measured and predicted phases of these elements, in the same method. Most of those were relaxed by a learned potential and then loosely by DFT, which in a few left the potential's cell as it was.", "In our tests the cohesive energies of 22 transition metals missed by 0.4 eV per atom on average, and a compound carries its elements' errors in proportion.", "The states at the Fermi level are averaged over about 0.1 eV.", "A label such as Rh1 counts that element's sites, in the structure's order.", "The formation energy is relative to antiferromagnetic bcc Cr, fcc Rh and fcc Pt.", "Our list of phases has no other structure of this formula, so none was compared.", "r²SCAN puts the magnetic metals Cr, Fe and Co too low in energy beside many of their compounds, so one that has been made can seem unstable, most of all where that element is among its competing phases. In our tests, the formation energies of CoSb, Co₂P, Zr₂Co, HfCo₂, FeGe, FeSi and Cr₃Si lay about 0.1 to 0.2 eV per atom above measured ones, but those of Pt's alloys with Cr or Fe (CrPt₃, FePt, FePt₃ and Fe₃Pt) lay about as far below.", "r²SCAN can give a metal moments that are too large, or that the real one lacks, and can choose the wrong order."], "structure": {"cell": {"a": 3.806, "c": 7.642}, "sites": [["Cr", "1a", 0, 0, 0], ["Rh", "1c", 0.5, 0.5, 0], ["Rh", "1d", 0.5, 0.5, 0.5], ["Rh", "4i", 0, 0.5, 0.2437], ["Pt", "1b", 0, 0, 0.5]], "relaxed_in": "r²SCAN", "before_relaxation": {"source": "a calculated one from the Alexandria database", "space_group": "P4/mmm", "cell": {"a": 3.832, "c": 7.686}, "sites": [["Cr", "1a", 0, 0, 0], ["Rh", "1c", 0.5, 0.5, 0], ["Rh", "1d", 0.5, 0.5, 0.5], ["Rh", "4i", 0, 0.5, 0.2413], ["Pt", "1b", 0, 0, 0.5]]}}, "values": {"formation_energy_eV_per_atom": -0.092, "energy_above_hull_meV_per_atom": 27, "cohesive_energy_eV_per_atom": 5.32, "band_gap_eV": 0.0, "states_at_fermi_level_per_eV_per_atom": 0.98, "unenhanced_sommerfeld_coefficient_mJ_per_K2_per_mol_of_atoms": 2.31, "density_g_per_cm3": 12.97, "volume_Å3_per_atom": 13.83, "magnetic_order": "ferrimagnetic", "kind_of_order_is_decided_in_this_method": true, "net_moment_μB_per_formula_unit": 0.4, "formation_energy_with_spin_orbit_eV_per_atom": -0.095, "band_gap_with_spin_orbit_eV": 0.0, "states_at_fermi_level_with_spin_orbit_per_eV_per_atom": 0.97, "dimensions_of_bonding": 3, "is_polar": false, "nearest_neighbours_Å": {"Cr–Rh": 2.66, "Rh–Rh": 2.66, "Rh–Pt": 2.69}, "neighbours": {"Cr": "12 Rh (8 at 2.66 and 4 at 2.69 Å) [cuboctahedron]", "Rh1": "8 Rh at 2.66 Å and 4 Cr at 2.69 Å [cuboctahedron]", "Rh2": "4 Pt at 2.69 Å and 8 Rh at 2.73 Å [cuboctahedron]", "Rh3": "2 Cr at 2.66 Å, 8 Rh (2 at 2.66, 4 at 2.69 and 2 at 2.73 Å) and 2 Pt at 2.73 Å [cuboctahedron]", "Pt": "12 Rh (4 at 2.69 and 8 at 2.73 Å) [cuboctahedron]"}, "shortest_distances_of_other_pairs_Å": {"Cr–Cr": 3.81, "Pt–Pt": 3.81, "Cr–Pt": 3.82}, "lowest_mixture_of_other_formulas": [{"formula": "Rh", "share_of_atoms": 0.75}, {"formula": "CrPt", "space_group": "P4/mmm", "share_of_atoms": 0.25, "formation_energy_eV_per_atom": -0.477, "structure_is_from": "the Materials Project"}], "energy_above_that_mixture_meV_per_atom": 27}, "run_times": {"relaxation_and_ground_state": ["The learned potential PET-OMat, first guess at the structure, which DFT may not use (8 atoms): 16 s on 4 vCPUs (Intel Xeon).", "r²SCAN single point, 2 runs (8 atoms, spin-polarised): 24 s (72 k-points) and 31 s (294 k-points, light settings) on 4 vCPUs (AMD EPYC).", "r²SCAN relaxation, 6 runs (spin-polarised): from 12 s (8 atoms, 810 k-points, 4 steps) to 75 s (32 atoms, 196 k-points, 4 steps) on 16 vCPUs (AMD EPYC), summing to 3.2 min.", "r²SCAN single point, 10 runs: from 7 s (8 atoms, 294 k-points, light settings) to 27 s (8 atoms, 784 k-points, spin-polarised) on 4 vCPUs (AMD EPYC), summing to 2.9 min.", "r²SCAN single point, 5 runs (spin-polarised): from 11 s (16 atoms, 192 k-points, light settings) to 42 s (32 atoms, 196 k-points) on 16 vCPUs (AMD EPYC), summing to 1.9 min.", "r²SCAN single point with band energies (8 atoms, 784 k-points, bands at 175 k-points, spin-polarised): 16 s on 16 vCPUs (AMD EPYC).", "r²SCAN single point with density of states (8 atoms, 216 k-points, 1,728-point k-mesh for the density of states, spin-polarised): 14 s on 16 vCPUs (AMD EPYC).", "r²SCAN+SOC single point with density of states (8 atoms, 216 k-points, 1,728-point k-mesh for the density of states): 29 s on 16 vCPUs (AMD EPYC).", "Together these used 1.9 vCPU-hours."]}}